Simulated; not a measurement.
{"series": "Ions by the loss of vinyl from Ge(vinyl)ₙ, in the gas", "what_changes": "the number of vinyl ligands, n", "about": "These values are gathered from the members' own records, and the series may have further members that aren't given here. A pair of members is compared in the methods that have both. The methods disagree on it if two put it in opposite orders, each by more than any stated margin, and it's otherwise too close to tell if one is within that margin. Signs are counted likewise. A percentage is null where the mean size is within the margin. Agreement between methods doesn't show that they're right.", "quantities": [{"quantity": "the threshold at 0 K of dissociative attachment, with the electron on what is lost, in eV", "methods_and_checks": ["A threshold is the least energy that an electron has to bring for the parts at rest, with no barrier or resonance calculated, and a negative one means that the step gives out energy. Single points in PySCF, in a triple-zeta basis with diffuse functions (quadruple zeta for CCSD(T)), on ωB97X-D3(BJ) structures, with a shared spin–orbit shift and, unless the value is vertical, zero-point energy. A member may never have been made. Each ion has the lowest form that any start reached. Other isomers weren't searched for, and may lie lower. Thresholds of attachment aren't checked against measurements."], "members": [{"member": "e⁻ + Ge(vinyl) → Ge + C2H3⁻", "note": "One determinant may give only part of the spin–orbit lowering of the free Ge, so thresholds that produce it may be too high.", "ωB97M-V": 2.31, "PBE0-D3(BJ)": 2.49, "r²SCAN-D4": 2.47, "B2GP-PLYP-D3(BJ)": 2.46, "CCSD(T)": 2.32}, {"member": "e⁻ + Ge(vinyl)2 → Ge(vinyl) + C2H3⁻", "ωB97M-V": 2.52, "PBE0-D3(BJ)": 2.63, "r²SCAN-D4": 2.55, "B2GP-PLYP-D3(BJ)": 2.67, "CCSD(T)": 2.58}, {"member": "e⁻ + Ge(vinyl)3 → Ge(vinyl)2 + C2H3⁻", "ωB97M-V": 1.52, "PBE0-D3(BJ)": 1.84, "r²SCAN-D4": 1.87, "B2GP-PLYP-D3(BJ)": 1.69, "CCSD(T)": 1.67}, {"member": "e⁻ + Ge(vinyl)4 → Ge(vinyl)3 + C2H3⁻", "ωB97M-V": 2.96, "PBE0-D3(BJ)": 2.97, "r²SCAN-D4": 2.81, "B2GP-PLYP-D3(BJ)": 3.1}], "agreement": {"margin": 0.05, "all methods": {"on_each_member's_sign": {"agree": 4, "disagree": 0}, "on_each_pair's_order": {"agree": 6, "disagree": 0}}, "PBE0-D3(BJ) against ωB97M-V": {"on_each_member's_sign": {"agree": 4, "disagree": 0}, "on_each_pair's_order": {"agree": 6, "disagree": 0}, "mean_difference": 0.155, "mean_absolute_difference_as_percent_of_the_mean_size": 6.7, "mean_absolute_difference_in_changes_between_members_as_percent_of_their_mean_size": 22.1}, "r²SCAN-D4 against ωB97M-V": {"on_each_member's_sign": {"agree": 4, "disagree": 0}, "on_each_pair's_order": {"agree": 6, "disagree": 0}, "mean_difference": 0.0975, "mean_absolute_difference_as_percent_of_the_mean_size": 7.4, "mean_absolute_difference_in_changes_between_members_as_percent_of_their_mean_size": 36.0}, "B2GP-PLYP-D3(BJ) against ωB97M-V": {"on_each_member's_sign": {"agree": 4, "disagree": 0}, "on_each_pair's_order": {"agree": 6, "disagree": 0}, "mean_difference": 0.152, "mean_absolute_difference_as_percent_of_the_mean_size": 6.6, "mean_absolute_difference_in_changes_between_members_as_percent_of_their_mean_size": 2.0}, "CCSD(T) against ωB97M-V": {"on_each_member's_sign": {"agree": 3, "disagree": 0}, "on_each_pair's_order": {"agree": 3, "disagree": 0}, "mean_difference": 0.0733, "mean_absolute_difference_as_percent_of_the_mean_size": 3.5, "mean_absolute_difference_in_changes_between_members_as_percent_of_their_mean_size": 14.0}}}, {"quantity": "the threshold at 0 K of dissociative ionisation, in eV", "methods_and_checks": ["A threshold is the least energy that an electron has to bring for the parts at rest, with no barrier or resonance calculated, and a negative one means that the step gives out energy. Single points in PySCF, in a triple-zeta basis with diffuse functions (quadruple zeta for CCSD(T)), on ωB97X-D3(BJ) structures, with a shared spin–orbit shift and, unless the value is vertical, zero-point energy. A member may never have been made. Each ion has the lowest form that any start reached. Other isomers weren't searched for, and may lie lower. The check that follows covers only the members that are marked as within it. On 16 measured thresholds of dissociative ionisation (of halomethanes, three hydrides and three carbonyls), ωB97M-V is off by a mean of 0.25 eV (2.1%), which passes the limit of 3% that was set beforehand, as do its trends."], "members": [{"member": "e⁻ + Ge(vinyl) → Ge⁺ + C2H3 + 2 e⁻", "ωB97M-V": 10.67, "PBE0-D3(BJ)": 10.83, "r²SCAN-D4": 10.89, "B2GP-PLYP-D3(BJ)": 10.78, "CCSD(T)": 10.78}, {"member": "e⁻ + Ge(vinyl)2 → Ge(vinyl)⁺ + C2H3 + 2 e⁻", "ωB97M-V": 9.96, "PBE0-D3(BJ)": 10.01, "r²SCAN-D4": 9.96, "B2GP-PLYP-D3(BJ)": 10.07, "CCSD(T)": 10.11}, {"member": "e⁻ + Ge(vinyl)3 → Ge(vinyl)2⁺ + C2H3 + 2 e⁻", "ωB97M-V": 10.07, "PBE0-D3(BJ)": 10.08, "r²SCAN-D4": 10.02, "B2GP-PLYP-D3(BJ)": 10.09, "CCSD(T)": 10.29}, {"member": "e⁻ + Ge(vinyl)4 → Ge(vinyl)3⁺ + C2H3 + 2 e⁻", "ωB97M-V": 9.74, "PBE0-D3(BJ)": 9.62, "r²SCAN-D4": 9.5, "B2GP-PLYP-D3(BJ)": 9.72}], "agreement": {"margin": 0.05, "all methods": {"on_each_member's_sign": {"agree": 4, "disagree": 0}, "on_each_pair's_order": {"agree": 5, "disagree": 0, "too_close_to_tell": 1}}, "PBE0-D3(BJ) against ωB97M-V": {"on_each_member's_sign": {"agree": 4, "disagree": 0}, "on_each_pair's_order": {"agree": 6, "disagree": 0}, "mean_difference": 0.025, "mean_absolute_difference_as_percent_of_the_mean_size": 0.8, "mean_absolute_difference_in_changes_between_members_as_percent_of_their_mean_size": 30.3}, "r²SCAN-D4 against ωB97M-V": {"on_each_member's_sign": {"agree": 4, "disagree": 0}, "on_each_pair's_order": {"agree": 6, "disagree": 0}, "mean_difference": -0.0175, "mean_absolute_difference_as_percent_of_the_mean_size": 1.3, "mean_absolute_difference_in_changes_between_members_as_percent_of_their_mean_size": 49.3}, "B2GP-PLYP-D3(BJ) against ωB97M-V": {"on_each_member's_sign": {"agree": 4, "disagree": 0}, "on_each_pair's_order": {"agree": 5, "disagree": 0, "too_close_to_tell": 1}, "mean_difference": 0.055, "mean_absolute_difference_as_percent_of_the_mean_size": 0.6, "mean_absolute_difference_in_changes_between_members_as_percent_of_their_mean_size": 16.6}, "CCSD(T) against ωB97M-V": {"on_each_member's_sign": {"agree": 3, "disagree": 0}, "on_each_pair's_order": {"agree": 3, "disagree": 0}, "mean_difference": 0.16, "mean_absolute_difference_as_percent_of_the_mean_size": 1.6, "mean_absolute_difference_in_changes_between_members_as_percent_of_their_mean_size": 15.5}}}, {"quantity": "the threshold at 0 K of dissociative attachment, with the electron on what remains, in eV", "methods_and_checks": ["A threshold is the least energy that an electron has to bring for the parts at rest, with no barrier or resonance calculated, and a negative one means that the step gives out energy. Single points in PySCF, in a triple-zeta basis with diffuse functions (quadruple zeta for CCSD(T)), on ωB97X-D3(BJ) structures, with a shared spin–orbit shift and, unless the value is vertical, zero-point energy. A member may never have been made. Each ion has the lowest form that any start reached. Other isomers weren't searched for, and may lie lower. Thresholds of attachment aren't checked against measurements."], "members": [{"member": "e⁻ + Ge(vinyl) → Ge⁻ + C2H3", "ωB97M-V": 1.86, "PBE0-D3(BJ)": 1.7, "r²SCAN-D4": 1.5, "B2GP-PLYP-D3(BJ)": 1.9, "CCSD(T)": 1.71}, {"member": "e⁻ + Ge(vinyl)2 → Ge(vinyl)⁻ + C2H3", "ωB97M-V": 2.25, "PBE0-D3(BJ)": 2.02, "r²SCAN-D4": 1.76, "B2GP-PLYP-D3(BJ)": 2.28, "CCSD(T)": 2.16}, {"member": "e⁻ + Ge(vinyl)3 → Ge(vinyl)2⁻ + C2H3", "ωB97M-V": 1.31, "PBE0-D3(BJ)": 1.3, "r²SCAN-D4": 1.11, "B2GP-PLYP-D3(BJ)": 1.4, "CCSD(T)": 1.36}, {"member": "e⁻ + Ge(vinyl)4 → Ge(vinyl)3⁻ + C2H3", "ωB97M-V": 2.0, "PBE0-D3(BJ)": 1.97, "r²SCAN-D4": 1.72, "B2GP-PLYP-D3(BJ)": 2.08}], "agreement": {"margin": 0.05, "all methods": {"on_each_member's_sign": {"agree": 4, "disagree": 0}, "on_each_pair's_order": {"agree": 5, "disagree": 0, "too_close_to_tell": 1}}, "PBE0-D3(BJ) against ωB97M-V": {"on_each_member's_sign": {"agree": 4, "disagree": 0}, "on_each_pair's_order": {"agree": 5, "disagree": 0, "too_close_to_tell": 1}, "mean_difference": -0.108, "mean_absolute_difference_as_percent_of_the_mean_size": 5.8, "mean_absolute_difference_in_changes_between_members_as_percent_of_their_mean_size": 26.7}, "r²SCAN-D4 against ωB97M-V": {"on_each_member's_sign": {"agree": 4, "disagree": 0}, "on_each_pair's_order": {"agree": 5, "disagree": 0, "too_close_to_tell": 1}, "mean_difference": -0.333, "mean_absolute_difference_as_percent_of_the_mean_size": 17.9, "mean_absolute_difference_in_changes_between_members_as_percent_of_their_mean_size": 32.1}, "B2GP-PLYP-D3(BJ) against ωB97M-V": {"on_each_member's_sign": {"agree": 4, "disagree": 0}, "on_each_pair's_order": {"agree": 6, "disagree": 0}, "mean_difference": 0.06, "mean_absolute_difference_as_percent_of_the_mean_size": 3.2, "mean_absolute_difference_in_changes_between_members_as_percent_of_their_mean_size": 7.4}, "CCSD(T) against ωB97M-V": {"on_each_member's_sign": {"agree": 3, "disagree": 0}, "on_each_pair's_order": {"agree": 3, "disagree": 0}, "mean_difference": -0.0633, "mean_absolute_difference_as_percent_of_the_mean_size": 5.4, "mean_absolute_difference_in_changes_between_members_as_percent_of_their_mean_size": 21.3}}}]}